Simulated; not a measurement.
{"fragment": "C", "formula": "C", "face": "θ-CuAl₂(001)", "about": "Part of a network of reactions for the thermal atomic layer deposition of CuAl2 on itself. The slab was cut from the crystal at rev-vdW-DF2's lattice (a = 6.044, c = 4.870 Å), and is 7.1 Å thick, with its lowest 55% of atoms held and Al outermost. In rev-vdW-DF2 it had the lowest surface energy of 29 endings of 9 low-index faces that aren't polar, each in its smallest cell, at chemical potentials midway between those of the film's equilibria with its two neighbouring solids. In rev-vdW-DF2's tests of this slab with Cl, CO and an adatom, a finer k-mesh than the energies' moved an energy of adsorption by up to 0.07 eV (5.8%), a wider cell (where the site was the same) by 0.02 eV (1.8%), and more held layers by 0.10 eV (8.0%), where the percentages are of those energies' mean size. The film is taken to be this form of the crystal, though it may grow in another, or be amorphous.", "method": "Plane-wave PAW DFT. rev-vdW-DF2 made the structures and vibrations, from starts that learned potentials proposed, and r²SCAN+rVV10, optB88-vdW and RPBE are single points on those structures. optB88-vdW is close kin to rev-vdW-DF2, so their agreement shows little, and RPBE has no dispersion, so it binds large fragments too weakly. A star marks what is adsorbed. Each fragment is alone in its cell on a clean face, where a film that grows is crowded and rough. Energies are electronic, with no zero-point energy unless they say so. The slab is Al64Cu24, with its lowest 48 atoms held, in a cell of 1.46 nm² by 22.5 Å, with a dipole correction. Its k-mesh is 3×3 for structures and 3×3 for energies, which are extrapolated from a Gaussian smearing of 0.2 eV. Each energy had a search for lower electronic states. rev-vdW-DF2's also tested for a magnet, and the other methods have spin only where it found one. Free molecules and solids were relaxed in rev-vdW-DF2 too, in cells and meshes of their own, and each method has one cutoff for them and the slab. Atoms count as bonded within 1.22 times the sum of their covalent radii plus 0.1 Å, and hollows of different stacking aren't told apart. Wavenumbers are with the slab held still, so by the reduced mass the stretch of a bond to one of its atoms is too low, by up to about half where that atom is much the lighter.", "search": "The learned potential PET-MAD relaxed 32 starts, which were made by docking it at random sites. Another learned potential relaxed 48 more starts. DFT relaxed 5 of the proposed structures.", "known_errors": ["Against 9 binding energies of H, O and small molecules on Ru, Rh and Ir, derived from measurements, the mean absolute error was 0.33 eV (29% of the mean size) in rev-vdW-DF2, 0.49 (43%) in r²SCAN+rVV10, 0.33 (29%) in optB88-vdW and 0.29 (25%) in RPBE. In rev-vdW-DF2, all of them were too strong. RPBE's error is mostly that of NH₃ and two alkanes, which it binds too weakly or not at all. In rev-vdW-DF2, 7 differences between them of over 0.2 eV (0.61 on average) were 25% off, and 100% had the right sign. So rev-vdW-DF2 missed our pass mark (0.2 eV and 25%, with differences under 50% off and 85% right in sign). Trends between faces are barely tested. No measured case had a halogen, a precursor or a large ligand, or was on Mo or a compound.", "A random 75 early fragments were searched again, about three times as hard and from another seed. In rev-vdW-DF2 that found a state over 0.1 eV lower (3% of a mean formation energy) in 6 of them, by at most 0.8 eV. The larger ones among them had had about 50 to 65 starts on PET-MAD, where later ones have 112."], "formation_energy_eV": {"reaction": "CH4(g) → C* + 2 H2(g)", "rev-vdW-DF2": 1.94, "r²SCAN+rVV10": 2.2, "optB88-vdW": 1.83, "RPBE": 2.09, "range": "0.37 eV, 18% of their mean size (0.37 eV without RPBE)", "signs": "agree"}, "in_rev-vdW-DF2": {"bonded": "C to 4 Al and 1 Cu", "bonds_to_the_slab_Å": {"C1–Cu(s)": [2.01], "C1–Al(s)": [2.07, 2.07, 2.07, 2.07]}, "bader_charge_e": -2.55, "work_function_eV": {"clean": 4.06, "with_it": 4.08}, "d_band_centre_of_the_bonded_atoms_when_clean_eV": -3.8, "largest_move_of_a_slab_atom_Å": 0.52, "wavenumbers_cm-1": "465 488 488", "poses_and_their_eV_above_it_on_the_structures_mesh": [["C to 4 Al and 1 Cu", 0.0], ["C to 4 Al and 1 Cu", 0.28], ["C to 3 Al", 0.35], ["C to 4 Al", 0.38]], "structure_Å": "C1 0.00 0.00 0.79; Cu(s) 0.00 0.00 -1.22; Al(s) -1.75 -1.03 0.37; Al(s) -1.02 1.75 0.37; Al(s) 1.03 -1.75 0.37; Al(s) 1.75 1.02 0.37"}, "run_times": ["a search for a fragment's poses with the learned potential PET-MAD (89 atoms): 54 s on 16 vCPUs (AMD EPYC).", "relaxations with a learned potential, and not DFT (89 atoms): 4 s on one shared H100.", "rev-vdW-DF2 relaxation of a slab, 6 runs (88 to 89 atoms): 45 to 120 s each on 16 vCPUs (AMD EPYC, Intel Xeon).", "rev-vdW-DF2 single point on a slab, with a search for lower electronic states, 3 runs (88 to 89 atoms): 23 to 221 s each on 16 vCPUs (AMD EPYC).", "r²SCAN+rVV10 single point on a slab, with a search for lower electronic states, 2 runs (88 to 89 atoms): 96 to 149 s each on 16 vCPUs (AMD EPYC).", "optB88-vdW single point on a slab, with a search for lower electronic states, 2 runs (88 to 89 atoms): 29 to 46 s each on 16 vCPUs (AMD EPYC).", "RPBE single point on a slab, with a search for lower electronic states, 2 runs (88 to 89 atoms): 27 to 28 s each on 16 vCPUs (AMD EPYC).", "rev-vdW-DF2 force constants of an adsorbate by finite differences in the DFT code (89 atoms): 96 s on 16 vCPUs (AMD EPYC)."]}